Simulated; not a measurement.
{"formula": "MoF4", "space_group": "P1", "property": "lattice thermal conductivity", "of": {"temperature_K": 600}, "method": {"name": "the phonons' Boltzmann equation by relaxation times, with three-phonon and isotope scattering but none by spins, and wave-like tunnelling between branches, on forces from r²SCAN+U+rVV10", "program": "The DFT code and phono3py 4.13, with our own scripts for the force constants", "known_error": "In our tests near 300 K, some in PBEsol, crystals that were too anharmonic for this method or had imaginary modes came out at 0.3 to 4 times the measured value."}, "notes": ["The forces are those of the antiferromagnetic state that was calculated, at 0 K. Heat that the spins carry is left out, and so is their scattering of phonons. That scattering would lower the lattice's part, above all where the spins are disordered. In our test at 300 K, MnF₂, MnO and MnTe, and NiO and Fe₂O₃ with a U, came out at 0.7 to 1.4 times their measured conductivities, but Cr₂O₃ at 3.4 times.", "An element's sites are numbered in the order in which the structure lists them.", "Wavevectors q are in the reciprocal axes of the conventional cell.", "The remaining notes are on the crystal's structure and ground state.", "r²SCAN+U+rVV10 can choose the wrong magnetic order, or give one to a crystal that really has none."], "caution": "Some of these results are doubtful; see the notes after them.", "structure": {"cell": {"a": 4.915, "b": 5.225, "c": 5.574, "alpha": 117.47, "beta": 102.42, "gamma": 90.01}, "sites": [["Mo", "1a", 0, 0, 0], ["Mo", "1a", 0.4451, 0.5024, 0.0048], ["F", "1a", 0.1661, 0.6352, 0.7659], ["F", "1a", 0.1656, 0.136, 0.7656], ["F", "1a", 0.2741, 0.3773, 0.2508], ["F", "1a", 0.287, 0.8777, 0.251], ["F", "1a", 0.6153, 0.3559, 0.7105], ["F", "1a", 0.6915, 0.8492, 0.6977], ["F", "1a", 0.7554, 0.3244, 0.1664], ["F", "1a", 0.7676, 0.8293, 0.1669]], "relaxed_in": "r²SCAN+U+rVV10 (U = 2.7 eV on Mo)", "starting_structure": "a calculated one from the Materials Project"}, "values": {"conductivity_W_per_m_K": null}, "ground_state": {"method": "r²SCAN+U+rVV10", "program": "dft", "energy_above_hull_meV_per_atom": 22, "magnetic_order": "antiferromagnetic"}, "notes_on_the_results": {"notes": ["The conductivity isn't settled, since the fitted force constants give imaginary phonons, among them one of 9i cm⁻¹ at q = (0, 0, 1/5) (in the Brillouin zone of P1), moving the atoms mostly along b, with 60% of its kinetic energy on F (12% on F8 and 11% on F7) and 40% on Mo (20% on Mo2 and 20% on Mo1), which may be the fit's error or a real instability.", "With the imaginary modes simply left out, phono3py gives 2.1 W/(m K) at 600 K, as a mean over directions, with principal values from 0.69 to 3.2. That is by relaxation times and tunnelling, and without four-phonon scattering. It may be far off, and counts as no value. In our test in DFT, five real crystals with modes of up to 110i cm⁻¹ came out at 0.3 to 1.9 times their measured conductivities.", "In its harmonic spectrum, by frozen waves, a mode at Γ or on the zone's boundary is too soft, beside the calculation's noise, to be sure of its frequency or that it's real.", "The remaining notes are on the crystal's structure and ground state.", "The crystal's relaxation moved far from the starting structure.", "The crystal's structure is within 0.1 Å of space group Cm.", "Another structure of this formula, one built by analogy with a form of CrF₄, in space group C2/c, lies 8 meV per atom below the crystal.", "A U works against bonds between atoms of Mo or W, and favours moments in their place. In this crystal, atoms of Mo or W have moments, and their polyhedra share edges or faces. Not all such neighbours really bond. But if these do, their moments, their couplings and the gap may be false, and a form with shorter bonds may be more stable.", "The gap in r²SCAN+U+rVV10 may be too narrow, but a U on Mo or W can also open a gap in a crystal that is really a metal."]}, "run_times": {"this_property": ["Drawing of randomly displaced supercells: 3 s on 4 vCPUs (AMD EPYC).", "r²SCAN+U+rVV10 single point, 146 runs (spin-polarised): from 17 s (60 atoms, 6 k-points) to 59 s (100 atoms, 2×2×2 k-mesh) on 16 vCPUs (AMD EPYC), summing to 81 min.", "PBEsol+U single point, 4 runs (20 atoms, spin-polarised): from 11 s (18 k-points, light settings) to 20 s (40 k-points) on 4 vCPUs (AMD EPYC), summing to 59 s.", "PBEsol+U search for the lowest filling of the orbitals, 2 runs (20 atoms, 12 k-points, spin-polarised, light settings): 12 to 49 s each on 4 vCPUs (AMD EPYC).", "PBEsol+U relaxation, 3 runs (20 atoms, spin-polarised): from 14 s (40 k-points, 2 steps) to 44 s (40 k-points, 16 steps) on 16 vCPUs (AMD EPYC), summing to 86 s.", "PBEsol+U single point with band energies, 2 runs (20 atoms, 144 k-points, spin-polarised): 29 s (bands at 14 k-points) and 52 s (bands at 139 k-points) on 16 vCPUs (AMD EPYC).", "PBEsol+U DFPT permittivity and Born charges with their ground state (20 atoms, 75 k-points, further k-points of its own for the field's response, spin-polarised): 74 s on 16 vCPUs (AMD EPYC).", "phono3py, harmonic phonons, after a fit of force constants to given forces (10 atoms, 891 q-points): 11 min on 16 vCPUs (AMD EPYC).", "phono3py, phonon Boltzmann transport by relaxation times with three-phonon scattering, after a fit of force constants to given forces (10 atoms, 891 q-points): 12 min on 16 vCPUs (AMD EPYC).", "Together these used 29 vCPU-hours."]}}